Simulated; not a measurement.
{"formula": "BaIn2O4", "space_group": "P2_1/m", "property": "band gap", "method": {"name": "HSE06, without phonons or spin–orbit coupling, but for the values that name the coupling", "program": "dft", "known_error": "In our tests on 31 oxides and halides of Zn, Cd, Ga, In, Ge, Sn or Sb, HSE06's gap was nearly always narrower than the measured one, by 0.55 eV on average."}, "notes": ["HSE06's band edges were sought on its k-mesh, at points where the ground state's bands lie at or near their edges, and where its own levels pointed to a narrower gap. So a place that symmetry doesn't fix is usually taken from those bands, and is only rough.", "Coordinates of k are in the reciprocal axes of the conventional cell."], "values": {"band_gap_eV": 3.7, "gap_type": "indirect", "valence_top_at": "near k = (0, 0.48, 0)", "conduction_bottom_at": "Γ", "least_direct_gap_eV": 3.81, "least_direct_gap_at": "Γ", "band_gap_with_spin_orbit_eV": 3.7}, "measured": ["Measured on BaIn2O4 (monoclinic, P21/c): band gap 2.8 eV (powder, diffuse reflectance)."], "structure": {"cell": {"a": 6.379, "b": 4.353, "c": 8.088, "beta": 101.16}, "sites": [["Ba", "2e", 0.2315, 0.25, 0.4266], ["In", "2e", 0.3458, 0.25, 0.8684], ["In", "2e", 0.8443, 0.25, 0.8884], ["O", "2e", 0.0398, 0.25, 0.6947], ["O", "2e", 0.1454, 0.25, 0.0703], ["O", "2e", 0.5595, 0.25, 0.6896], ["O", "2e", 0.6376, 0.25, 0.0693]], "relaxed_in": "r²SCAN", "starting_structure": "a calculated one from the Open Quantum Materials Database"}, "ground_state": {"method": "r²SCAN", "program": "dft", "energy_above_hull_meV_per_atom": 0, "band_gap_eV": 2.8, "magnetic_order": "none"}, "notes_on_the_results": {"notes": ["Spin–orbit coupling doesn't change the gap in r²SCAN on this structure, and so is taken not to change HSE06's."]}, "run_times": {"this_property": ["HSE06 single point with band energies (14 atoms, 50 k-points, bands at 1 k-point): 49 s on 16 vCPUs (AMD EPYC).", "r²SCAN+SOC single point with band energies (14 atoms, 48 k-points, with a search for the band edges): 3.7 min on 16 vCPUs (AMD EPYC).", "Together these used 72 vCPU-minutes.", "Of these, the runs added for a study of the band edges with spin–orbit coupling used 59 vCPU-minutes."]}}